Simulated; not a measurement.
{"formula": "VNiPd6", "space_group": "P4/mmm", "property": "Bader charges", "method": {"name": "r²SCAN, with Bader's analysis of the density", "program": "our DFT code", "known_error": "In our tests on over 100 crystals, our DFT code's and VASP's mean charges of an element differed by 0.01 e in the median, and by about 0.3 e at most, in perchlorates, where our DFT code's match a calculation with all the electrons."}, "notes": ["A Bader charge is not an oxidation state: in a salt it's usually smaller, and in an alloy it also counts how the atoms share the space.", "Our own script averages the atoms' charges, and gives any maximum of the density on a bond between two like atoms of a non-metal or metalloid to those atoms.", "Electrons between the atoms, as in an electride, count as an atom's unless the density has a maximum there.", "The remaining notes are on the crystal's structure and ground state.", "r²SCAN can give a metal moments that are too large, or that the real one lacks, and can choose the wrong order."], "values": {"mean_charges_e": {"V": 1.31, "Ni": 0.41, "Pd": -0.29}, "mean_basin_volumes_Å3": {"V": 9.9, "Ni": 11.4, "Pd": 15.5}}, "structure": {"cell": {"a": 5.455, "c": 3.848}, "sites": [["V", "1a", 0, 0, 0], ["Ni", "1c", 0.5, 0.5, 0], ["Pd", "2f", 0, 0.5, 0], ["Pd", "4k", 0.2478, 0.2478, 0.5]], "relaxed_in": "r²SCAN", "starting_structure": "a calculated one from the Alexandria database"}, "ground_state": {"method": "r²SCAN", "program": "our DFT code", "energy_above_hull_meV_per_atom": 29, "magnetic_order": "antiferromagnetic"}, "run_times": {"this_property": ["Our DFT code, r²SCAN single point with Bader charges (16 atoms, 392 k-points, spin-polarised): 42 s on 16 vCPUs (AMD EPYC)."]}}